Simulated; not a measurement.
{"formula": "LaSi3N5", "space_group": "P2_12_12_1", "property": "second-order optical susceptibility", "method": {"name": "r²SCAN perturbation theory to third order, for the electrons at low frequency with the ions held", "program": "The DFT code, with our own scripts for the figures over directions", "known_error": "In our tests on 17 crystals with gaps over 1.5 eV in r²SCAN, a main entry was typically 15% from the one measured with infrared light and at worst 3 times it, in NaNO₂, and small entries were far rougher."}, "notes": ["The response has local fields but no excitons, and keeps r²SCAN's own gap, which is about 3.7 eV on its k-mesh, though a mesh can miss the band edges.", "d is half of χ⁽²⁾, in Voigt's notation with x, y and z along a, b and c. Symmetry, and Kleinman's at low frequency, gives the entries that aren't listed, and all change sign in the inverted crystal.", "A powder's d is Kurtz and Perry's root mean square over orientations, which ignores phase matching. The largest d is a size, without its sign.", "Miller's ratio is the powder's d over the cube of the mean linear susceptibility.", "The remaining notes are on the crystal's structure and ground state.", "The gap in r²SCAN is typically 20 to 30% too narrow, by our tests."], "structure": {"cell": {"a": 4.813, "b": 7.849, "c": 11.308}, "sites": [["La", "4a", 0.0033, 0.0592, 0.1686], ["Si", "4a", 0.0092, 0.1624, 0.8404], ["Si", "4a", 0.0194, 0.2935, 0.5834], ["Si", "4a", 0.0184, 0.4676, 0.0414], ["N", "4a", 0.0387, 0.3421, 0.9218], ["N", "4a", 0.158, 0.2071, 0.7068], ["N", "4a", 0.1673, 0.3896, 0.1667], ["N", "4a", 0.1793, 0.9826, 0.9081], ["N", "4a", 0.1963, 0.6517, 0.9924]], "relaxed_in": "r²SCAN", "starting_structure": "a calculated one from the Materials Project"}, "values": {"powder_d_pm_per_V": 2.48, "largest_d_with_pump_and_harmonic_polarised_alike_pm_per_V": 3.39, "light_polarised_for_that_d": "at θ = 55° from z and φ = 45° from x", "d_pm_per_V": {"d14": -2.93}, "refractive_indices_for_light_polarised": {"along a": 2.238, "along b": 2.233, "along c": 2.223}, "miller_ratio_pm_per_V": 0.039}, "ground_state": {"method": "r²SCAN", "program": "dft", "energy_above_hull_meV_per_atom": 0, "magnetic_order": "none"}, "run_times": {"this_property": ["r²SCAN DFPT Raman tensors and χ⁽²⁾ with their ground state (36 atoms, 16 k-points, 24-point k-mesh for the density and further k-points of its own for the field's response): 4.3 min on 16 vCPUs (AMD EPYC)."]}}